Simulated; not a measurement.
{"formula": "SmRu2B2", "space_group": "Fddd", "property": "Mössbauer parameters", "of": {"nucleus": "99Ru"}, "method": {"name": "r²SCAN", "program": "our DFT code", "known_error": "In our tests its isomer shifts missed 11 measured ones by 0.06 mm/s on average, of a range of 1.9."}, "notes": ["The parameters are for atoms at rest. Velocities are for the γ ray of 89.4 keV. The coupling is eQVzz, for the excited level's tabulated quadrupole moment Q of +231 mb (Stone, IAEA, INDC(NDS)-0833, 2021).", "The isomer shift is against Ru metal, from the density at the nucleus by a straight line that is fitted to the measured shifts of 11 sites. Four of those are complex ions, which we calculated in salts of our own choice. We haven't compared this nucleus's calculated couplings with measured ones. Any hyperfine field from the 4f moments of Sm is left out.", "The remaining notes are on the crystal's structure and ground state.", "Sm is calculated as trivalent, with its 4f electrons held in the core, so their moment and levels are left out. Its PAW file is pslibrary's, regenerated with an added f projector that was set by agreement with VASP."], "values": {"sites": {"Ru": {"isomer_shift_mm_per_s": 0.01, "quadrupole_coupling_mm_per_s": 0.89, "Vzz_1e21_V_per_m2": 11.5, "asymmetry": 0.63, "Vzz_axis": "at 62° to its shortest bond (to B)"}}}, "structure": {"origin_choice": 2, "cell": {"a": 6.549, "b": 9.025, "c": 9.856}, "sites": [["Sm", "8a", 0.125, 0.125, 0.125], ["Ru", "16g", 0.125, 0.125, 0.4876], ["B", "16f", 0.125, 0.4399, 0.125]], "relaxed_in": "r²SCAN", "starting_structure": "a calculated one from the Materials Project"}, "ground_state": {"method": "r²SCAN", "program": "our DFT code", "energy_above_hull_meV_per_atom": 0, "magnetic_order_without_4f_moments": "none"}, "notes_on_the_results": {"notes": ["By Löwdin's projections, Ru's d orbitals hold 7.26 electrons, and dxy + dx²−y² − (dxz + dyz)/2 − dz² is −0.20, with z along the axis of Vzz. These counts move charge from anions to cations, so they compare only between sites with like neighbours, and to about 0.03 electron. A positive imbalance makes Vzz more positive, but uneven p orbitals, which aren't counted, often outweigh it."]}, "run_times": {"this_property": ["Our DFT code, r²SCAN single point with electric field gradients, 2 runs (10 atoms): 10 s (1,372 k-points) and 21 s (2,592 k-points) on 16 vCPUs (AMD EPYC).", "Our DFT code, r²SCAN single point (10 atoms, 9×9×9 k-mesh): 30 s on 4 vCPUs (AMD EPYC).", "Together these used 10 vCPU-minutes."]}}